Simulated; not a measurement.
{"formula": "RbSn2(AsO4)3", "space_group": "R-3c", "property": "dielectric response", "method": {"name": "r²SCAN perturbation theory, at 0 K", "program": "dft", "known_error": "In our tests against measurements, in r²SCAN, electronic permittivities of main-group and closed-shell compounds were typically 4% too high (65 crystals)."}, "notes": ["The indices and the reflectance, at normal incidence, hold well below the gap and above the vibrations, and the polarisability is by Clausius and Mossotti's relation. A single permittivity is a mean over directions, and the single index and the reflectance follow from the mean electronic permittivity. The principal indices are listed lowest first, and the birefringence is their spread.", "Tensors have x along a and y in the plane of a and b, and a Born tensor is that of the atom at its site's listed position, with a row for each direction of the field. An element's sites are numbered in the structure's order.", "The listed frequencies are harmonic, at Γ and transverse, with each degenerate set given once, and a negative one is imaginary. Stability away from Γ wasn't calculated.", "The values leave out spin–orbit coupling.", "The remaining notes are on the crystal's structure and ground state.", "The gap in r²SCAN is typically 20 to 30% too narrow, by our tests."], "caution": "Some of these results are doubtful; see the notes after them.", "structure": {"cell": {"a": 8.787, "c": 24.876}, "sites": [["Rb", "6b", 0, 0, 0], ["Sn", "12c", 0, 0, 0.1512], ["As", "18e", 0.2797, 0, 0.25], ["O", "36f", 0.0344, 0.1929, 0.9012], ["O", "36f", 0.0754, 0.2183, 0.1968]], "relaxed_in": "r²SCAN", "starting_structure": "a calculated one from the Materials Cloud three-dimensional crystals database, as copied in the data set Massive Atomic Diversity"}, "values": {"static_permittivity": null, "electronic_permittivity": 2.96, "ionic_permittivity": null, "refractive_index": 1.72, "principal_refractive_indices": [1.714, 1.714, 1.738], "birefringence": 0.025, "reflectance_below_the_gap": 0.07, "electronic_polarisability_Å3_per_formula_unit": 26.2, "static_permittivity_tensor": null, "electronic_permittivity_tensor": [[2.94, 0, 0], [0, 2.94, 0], [0, 0, 3.02]], "born_charges_e": [{"site": "Rb", "mean": 1.28, "tensor": [[1.18, -0.03, 0], [0.03, 1.18, 0], [0, 0, 1.48]]}, {"site": "Sn", "mean": 4.64, "tensor": [[4.51, -0.37, 0], [0.37, 4.51, 0], [0, 0, 4.89]]}, {"site": "As", "mean": 3.69, "tensor": [[3.93, 0, 0], [0, 3.61, -0.37], [0, -0.49, 3.54]]}, {"site": "O1", "mean": -1.88, "tensor": [[-1.27, 0.63, 0.28], [0.7, -2.73, -0.73], [0.38, -0.84, -1.63]]}, {"site": "O2", "mean": -1.73, "tensor": [[-1.43, 0.43, 0.53], [0.44, -1.74, -0.75], [0.5, -0.62, -2.01]]}], "infrared_active_frequencies_cm-1": [47, 47, 58, 98, 121, 142, 151, 170, 184, 199, 201, 227, 298, 303, 330, 331, 359, 363, 399, 461, 499, 816, 857, 868, 893, 944, 1008], "permittivity_that_each_adds": null, "other_optical_frequencies_cm-1": [-83, 53, 98, 108, 111, 113, 140, 142, 144, 146, 158, 166, 198, 209, 213, 225, 228, 259, 297, 311, 319, 339, 344, 354, 355, 365, 380, 393, 406, 411, 416, 484, 512, 812, 859, 860, 887, 906, 932, 945, 974, 1000, 1003], "highest_polar_longitudinal_frequency_cm-1": 1008}, "ground_state": {"method": "r²SCAN", "program": "dft", "energy_above_hull_meV_per_atom": 11, "magnetic_order": "none"}, "notes_on_the_results": {"notes": ["The static permittivity is too unsure to count as a result. A vibration at Γ is imaginary, at 83i cm⁻¹, so in r²SCAN the crystal would distort, unless zero-point motion or heat holds it. The ions' response holds only at a minimum. Moving the atoms along the vibration at 83i cm⁻¹ would lower the space group to R-3. As calculated, the static permittivity would be 7.56 in the plane of a and b and 6.99 along c, with a mean of 7.37.", "The lowest optical vibration's kinetic energy is 96% O, and the highest one's 87% O and 13% As.", "By site, the lowest vibration's kinetic energy is 78% O1 and 18% O2.", "The structure's symmetry forbids piezoelectricity.", "The remaining notes are on the crystal's structure and ground state.", "The crystal lies 11 meV per atom above another structure of this formula, one built by analogy with a form of RbSn₂P₃O₁₂, in space group R-3."]}, "run_times": {"this_property": ["r²SCAN DFPT Γ-point phonons, permittivity and Born charges with their ground state (36 atoms, 25 k-points, further k-points of its own for the field's response): 2.7 min on 16 vCPUs (Intel Xeon)."]}}